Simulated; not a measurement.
{"material": "amorphous SiO₂/largely crystalline HfO₂ with an oxide layer of 50% Pa and 50% Ti, at 3.6×10¹⁴ cations/cm²", "family": "thinner and thicker dipole layers between amorphous silica and largely crystalline hafnia", "design": {"dopant": "Pa", "codopant": "Ti", "share": 50, "cations": 4}, "added_cations_1e14_per_cm2": {"Pa": 1.81, "Ti": 1.81}, "method": "Learned potentials made this structure. NEP89 quenched the two films, and PET-MAD relaxed them, and then, with every mass set to 25 u, melted the middle of the stack at 5000 K, held it at 3200 K for 4.5 ps, cooled it to 1400 K in 9 ps and then to 100 K, and relaxed it. r²SCAN at 500 eV (PAW, Γ point, dipole correction) then relaxed it for up to 12 steps, towards 0.12 eV/Å. Atoms tagged 0 stayed where the potentials put them, and those tagged 2 moved as one body. The undoped stacks' and crystalline oxides' values were calculated beforehand in the DFT code, with the same PAW files. A threshold shift is the vacuum step of a blank, which is the same stack with a layer of HfO₂, less this stack's. The blank's layer has as many cations as this one. What HSE06 adds to the blank is taken from a blank with eight. No cell was tested for whether bonds still join the silica to the hafnia.", "check_against_measurements": "At this dose the method failed its check. With La, Al and Y, mean shifts from the blank were 0.165 V off, where predicting no shift gives 0.166, though the three came out in the measured order. From the stack with no layer, which wasn't the check's zero, they were 0.05 V off. The measured values were interpolated or scaled from other doses, and the other elements and quantities are unchecked at this one. No measured shift was compared for Pa. Measured with Ti alone, in other stacks: about +0.25 V for 1 nm of its oxide (Maeng et al., Applied Physics Letters 96, 082905, 2010).", "limits": "There is no silicon channel, gate metal or fixed charge, and the layer was put at the interface by hand. The potentials have no explicit long-range electrostatics. PET-MAD's energies favour large dipoles more than r²SCAN's do, so it probably exaggerates differences between layers. The slab's free faces can set its gap. The melt's height is fixed by an assumed volume for each oxide, which the added thickness mostly repeats.", "note": "This is one small glass. Its step scatters from glass to glass by 0.6 to 1.2 V, depending on the layer, so only the mean of many is a prediction. A state's shares are as the DFT code divides it among the atoms, and another division would give other shares.", "zero_of_the_shifts": "The blank only adds HfO₂ to HfO₂, which should shift nothing, yet its vacuum step lies 0.21 ± 0.05 V from that of the stack with no layer, for an unknown cause. So the zero of these shifts is unsure by about that much, and those from the blank were mostly more negative than the measured ones. This layer's mean shift is negative from the blank and positive from the stack with no layer, so the calculation doesn't show which way it moves a threshold.", "threshold_shift_of_all_cells_V": {"mean": -0.113, "standard_error": 0.058, "cells": 128, "mean_from_the_stack_with_no_layer": 0.1}, "r2SCAN": {"vacuum_step_hafnia_less_silica_eV": -1.56, "slab_gap_eV": 3.286, "highest_filled_state_shares": {"Si": 0.01, "O": 0.93, "Hf": 0.02, "Pa": 0.03, "Ti": 0.01}, "lowest_empty_state_shares": {"Si": 0.0, "O": 0.11, "Hf": 0.01, "Pa": 0.85, "Ti": 0.03}, "threshold_shift_V": 0.378, "largest_force_left_eV_per_angstrom": 0.105, "dopants": {"Pa": {"effective_coordination_number": 5.31, "oxygen_bond_angstrom": 2.183, "share_of_its_oxygens_on_Si": 0.17, "share_of_its_oxygens_on_Hf": 0.75}, "Ti": {"effective_coordination_number": 4.45, "oxygen_bond_angstrom": 1.86, "share_of_its_oxygens_on_Si": 0.44, "share_of_its_oxygens_on_Hf": 0.44}}, "Si_O_Si_bridges": 41, "oxygens_on_one_Si": 14, "O_O_bonds": 0}, "structure_from_the_learned_potentials": {"cell_angstrom": [10.5, 10.5, 28.0], "elements": "Si Si O O O Si O Si Si O O Si O O Si O O O O O O Si O O Si Si Si Si O O O Si O O O O Si O Si O O O O O Si O O O Si O O Si O Si O O Si O O O Si O Si O O O O O Si O Si O O O O Hf O Hf O Hf O O Hf O Hf Hf O O Hf O O O Hf O Hf O Hf O O O Hf O Hf O Hf Hf O Hf O O O O O O O O O O O O Hf O O O O Hf Hf O O Hf O O O Hf Hf Hf O Hf O O Hf O O O O O O O O Pa O Ti O Ti O O Pa", "tags": "0110110001000111101101101011110110011101111111001001001110100000110001002121111122221222211212122111112211122121112121212212121212222122211122111111111111111", "positions_angstrom": [[5.265, 9.789, 6.206], [7.56, 5.773, 9.241], [0.329, 7.168, 13.121], [4.364, 3.748, 6.611], [8.618, 5.284, 10.367], [1.368, 6.14, 12.364], [2.082, 4.79, 7.262], [4.171, 7.804, 8.22], [0.012, 1.104, 6.933], [0.433, 1.669, 13.657], [4.382, 6.175, 7.939], [0.307, 8.926, 5.942], [2.952, 1.602, 7.416], [9.17, 0.991, 11.75], [10.432, 0.54, 12.65], [7.599, 2.471, 10.15], [5.718, 1.044, 11.987], [5.263, 8.869, 7.584], [10.036, 3.271, 11.064], [4.552, 6.332, 14.255], [6.665, 4.502, 8.732], [3.854, 8.027, 11.452], [1.797, 2.93, 9.154], [0.81, 10.486, 6.045], [2.766, 0.473, 11.462], [8.231, 9.89, 6.179], [9.521, 8.057, 13.377], [7.876, 8.073, 10.76], [1.63, 4.76, 13.152], [1.236, 0.098, 11.79], [0.596, 0.721, 8.431], [3.445, 5.895, 15.32], [6.832, 9.509, 13.817], [3.448, 6.298, 5.57], [4.139, 8.991, 5.28], [8.422, 7.674, 12.242], [3.964, 2.966, 16.044], [3.305, 1.864, 12.155], [2.056, 1.378, 8.749], [2.687, 7.056, 11.978], [9.182, 8.242, 9.792], [9.9, 9.695, 13.48], [6.843, 6.983, 10.087], [7.988, 3.244, 12.683], [10.118, 4.694, 10.313], [3.082, 1.912, 15.216], [1.498, 8.148, 5.151], [10.365, 4.466, 8.738], [8.638, 2.501, 11.423], [6.758, 9.815, 5.52], [2.825, 8.132, 7.361], [6.223, 3.175, 9.625], [8.307, 6.558, 8.031], [2.994, 7.885, 5.754], [3.986, 7.989, 9.827], [2.884, 0.573, 9.855], [4.903, 2.425, 12.18], [8.932, 0.849, 6.57], [3.686, 9.67, 11.865], [9.318, 9.075, 5.252], [3.603, 5.219, 6.831], [0.397, 2.699, 6.823], [4.455, 2.186, 7.218], [5.073, 0.924, 6.381], [5.25, 3.415, 10.919], [0.682, 5.722, 10.941], [5.297, 2.321, 8.617], [10.45, 8.149, 7.36], [1.056, 3.74, 7.932], [7.085, 9.467, 10.9], [9.045, 8.014, 8.19], [8.076, 9.159, 7.612], [2.024, 5.653, 22.79], [4.067, 6.087, 16.806], [9.02, 5.653, 22.786], [8.417, 5.716, 16.391], [5.005, 6.995, 18.914], [3.749, 5.336, 18.66], [8.283, 3.645, 16.292], [7.186, 0.32, 18.682], [9.013, 2.843, 22.845], [2.019, 0.402, 22.796], [0.271, 1.694, 22.424], [0.275, 0.441, 20.84], [7.154, 3.18, 14.465], [9.026, 9.532, 21.326], [9.025, 0.404, 22.797], [0.27, 3.167, 21.037], [3.772, 6.942, 22.422], [3.312, 4.269, 15.233], [1.92, 7.036, 18.18], [5.521, 8.092, 22.849], [6.595, 3.269, 17.948], [5.517, 0.402, 22.782], [0.235, 5.907, 18.802], [7.28, 0.435, 20.839], [2.023, 4.28, 21.318], [9.742, 4.192, 18.811], [9.085, 7.023, 19.119], [1.971, 4.629, 19.253], [1.642, 3.097, 14.34], [5.782, 9.373, 19.166], [9.017, 4.278, 21.32], [7.258, 5.689, 20.84], [10.044, 2.763, 17.403], [3.3, 1.41, 18.816], [3.939, 0.308, 17.44], [5.515, 4.282, 21.322], [2.024, 2.845, 22.846], [7.311, 5.461, 14.697], [2.022, 8.095, 22.848], [10.48, 8.923, 16.891], [2.152, 9.832, 19.155], [7.335, 5.192, 18.068], [7.276, 8.413, 21.037], [8.16, 2.097, 18.368], [5.517, 5.65, 22.8], [7.194, 7.295, 16.874], [3.76, 0.433, 20.834], [9.004, 9.898, 19.22], [5.522, 9.524, 21.319], [5.514, 2.843, 22.846], [9.864, 0.825, 16.756], [3.773, 8.409, 21.029], [5.621, 3.036, 16.125], [3.767, 1.693, 22.416], [8.659, 10.256, 15.506], [3.769, 3.157, 21.021], [5.352, 4.297, 19.244], [7.271, 6.942, 22.424], [0.275, 8.413, 21.027], [0.276, 5.69, 20.835], [7.264, 3.163, 21.027], [0.29, 10.297, 18.366], [0.275, 6.946, 22.418], [2.023, 9.531, 21.32], [3.776, 5.686, 20.838], [7.122, 6.995, 18.937], [5.604, 1.684, 18.806], [2.019, 6.592, 15.166], [7.267, 1.696, 22.418], [9.027, 8.092, 22.849], [10.328, 6.131, 16.772], [0.579, 3.475, 15.895], [1.196, 1.694, 18.359], [7.932, 1.383, 14.741], [2.545, 8.84, 16.383], [5.267, 7.936, 12.26], [7.315, 10.071, 16.856], [4.057, 8.712, 17.748], [5.076, 8.631, 15.82], [5.971, 9.78, 12.274], [8.795, 7.93, 14.825], [1.211, 7.599, 16.526], [5.313, 3.087, 13.567], [3.562, 3.166, 17.629], [6.264, 7.485, 14.706]]}, "structure_after_r2SCAN": {"cell_angstrom": [10.5, 10.5, 28.0], "elements": "Si Si O O O Si O Si Si O O Si O O Si O O O O O O Si O O Si Si Si Si O O O Si O O O O Si O Si O O O O O Si O O O Si O O Si O Si O O Si O O O Si O Si O O O O O Si O Si O O O O Hf O Hf O Hf O O Hf O Hf Hf O O Hf O O O Hf O Hf O Hf O O O Hf O Hf O Hf Hf O Hf O O O O O O O O O O O O Hf O O O O Hf Hf O O Hf O O O Hf Hf Hf O Hf O O Hf O O O O O O O O Pa O Ti O Ti O O Pa", "tags": "0110110001000111101101101011110110011101111111001001001110100000110001002121111122221222211212122111112211122121112121212212121212222122211122111111111111111", "positions_angstrom": [[5.265, 9.789, 6.206], [7.541, 5.778, 9.23], [0.23, 7.137, 13.124], [4.364, 3.748, 6.611], [8.587, 5.293, 10.361], [1.285, 6.117, 12.365], [2.082, 4.79, 7.262], [4.171, 7.804, 8.22], [0.012, 1.104, 6.933], [0.324, 1.617, 13.591], [4.382, 6.175, 7.939], [0.307, 8.926, 5.942], [2.952, 1.602, 7.416], [9.098, 0.988, 11.677], [10.36, 0.507, 12.553], [7.563, 2.481, 10.145], [5.65, 1.019, 12.007], [5.263, 8.869, 7.584], [10.0, 3.278, 11.055], [4.588, 6.204, 14.265], [6.665, 4.502, 8.732], [3.785, 7.992, 11.455], [1.798, 2.928, 9.154], [0.81, 10.486, 6.045], [2.717, 0.45, 11.43], [8.231, 9.89, 6.179], [9.425, 8.042, 13.321], [7.799, 8.079, 10.734], [1.5, 4.695, 13.091], [1.175, 0.086, 11.703], [0.596, 0.721, 8.431], [3.391, 5.772, 15.237], [6.684, 9.456, 13.862], [3.448, 6.298, 5.57], [4.139, 8.991, 5.28], [8.324, 7.631, 12.208], [3.836, 2.828, 15.934], [3.236, 1.849, 12.115], [2.056, 1.378, 8.749], [2.61, 7.038, 11.993], [9.129, 8.264, 9.796], [9.813, 9.665, 13.354], [6.788, 6.985, 10.046], [7.948, 3.272, 12.67], [10.085, 4.7, 10.303], [2.95, 1.786, 15.104], [1.498, 8.148, 5.151], [10.365, 4.466, 8.738], [8.595, 2.517, 11.411], [6.758, 9.815, 5.52], [2.825, 8.132, 7.361], [6.201, 3.188, 9.622], [8.307, 6.558, 8.031], [2.994, 7.885, 5.754], [3.945, 7.972, 9.828], [2.894, 0.554, 9.83], [4.83, 2.405, 12.147], [8.932, 0.849, 6.57], [3.618, 9.641, 11.86], [9.318, 9.075, 5.252], [3.603, 5.219, 6.831], [0.397, 2.699, 6.823], [4.455, 2.186, 7.218], [5.073, 0.924, 6.381], [5.201, 3.402, 10.901], [0.63, 5.752, 10.916], [5.297, 2.321, 8.617], [10.45, 8.149, 7.36], [1.056, 3.74, 7.932], [6.994, 9.459, 10.916], [9.045, 8.014, 8.19], [8.076, 9.159, 7.612], [1.725, 5.414, 22.713], [3.9, 5.917, 16.767], [8.721, 5.414, 22.709], [8.285, 5.46, 16.645], [4.765, 6.729, 18.925], [3.522, 5.099, 18.574], [8.09, 3.43, 16.326], [6.953, 0.092, 18.574], [8.714, 2.605, 22.769], [1.72, 0.164, 22.719], [-0.028, 1.456, 22.347], [-0.024, 0.202, 20.763], [7.039, 3.201, 14.421], [8.728, 9.293, 21.249], [8.726, 0.165, 22.72], [-0.029, 2.928, 20.96], [3.473, 6.704, 22.345], [3.22, 4.147, 15.126], [1.801, 6.814, 18.064], [5.223, 7.854, 22.772], [6.443, 3.066, 17.939], [5.218, 0.163, 22.705], [0.091, 5.747, 18.726], [6.981, 0.197, 20.762], [1.724, 4.041, 21.241], [9.506, 4.094, 18.531], [8.819, 6.696, 18.916], [1.715, 4.396, 19.181], [1.515, 3.031, 14.275], [5.606, 9.072, 19.051], [8.718, 4.039, 21.243], [6.959, 5.45, 20.763], [9.918, 2.518, 17.312], [3.134, 1.349, 18.751], [3.649, 0.086, 17.494], [5.216, 4.044, 21.245], [1.725, 2.606, 22.77], [7.291, 5.388, 14.845], [1.723, 7.856, 22.771], [10.348, 8.643, 16.985], [1.815, 9.446, 19.11], [6.955, 5.011, 18.106], [6.978, 8.174, 20.96], [7.996, 1.858, 18.378], [5.218, 5.412, 22.723], [7.075, 7.138, 16.863], [3.461, 0.195, 20.758], [8.705, 9.602, 19.148], [5.224, 9.285, 21.242], [5.216, 2.604, 22.77], [9.692, 0.596, 16.657], [3.474, 8.17, 20.952], [5.474, 2.889, 16.095], [3.468, 1.454, 22.339], [8.405, 10.22, 15.326], [3.47, 2.918, 20.944], [5.046, 3.992, 19.198], [6.972, 6.703, 22.347], [-0.024, 8.174, 20.95], [-0.022, 5.451, 20.758], [6.966, 2.924, 20.95], [0.031, 10.074, 18.345], [-0.024, 6.708, 22.341], [1.725, 9.292, 21.243], [3.477, 5.447, 20.761], [6.814, 6.908, 18.92], [5.387, 1.476, 18.72], [1.97, 6.459, 15.023], [6.969, 1.458, 22.341], [8.728, 7.854, 22.772], [10.233, 5.942, 16.666], [0.436, 3.314, 15.848], [1.006, 1.483, 18.338], [7.763, 1.377, 14.608], [2.35, 8.665, 16.298], [5.185, 7.898, 12.279], [7.11, 9.984, 16.71], [3.702, 8.476, 17.758], [4.93, 8.37, 15.973], [5.859, 9.742, 12.289], [8.68, 7.994, 14.757], [1.026, 7.379, 16.4], [5.222, 3.107, 13.521], [3.336, 3.015, 17.502], [6.242, 7.408, 14.803]]}, "run_times": ["melt and quench of 2 cells with the learned potential PET-MAD, 64 runs (157 atoms): 2,881 to 5,072 s each on 4 vCPUs (AMD EPYC, Intel Xeon).", "r²SCAN relaxation, 128 runs (157 atoms): 194 to 1,286 s each on 16 vCPUs (AMD EPYC, Intel Xeon).", "HSE06 single point, 4 runs (157 atoms): 409 to 692 s each on 16 vCPUs (AMD EPYC)."]}